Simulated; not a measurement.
{"formula": "SrZnAsF", "space_group": "P4/nmm", "property": "surface energy and band edges", "of": {"face": "(1 0 0)", "termination": "SrZnAsF, with SrZnAsF at 2.05 Å beneath it as cut"}, "method": {"name": "r²SCAN on a slab, with HSE06 for the band edges that are marked so", "program": "dft", "known_error": "In our tests on ten faces, ionisation energies were on average 0.4 eV off in HSE06 and 0.8 in r²SCAN, and up to 1.1 and 1.7 too low (MgO), and seven faces' affinities 0.3 and 0.4 eV off on average, and up to 0.9 and 1.2; the surface energy is untested."}, "notes": ["The cut breaks 10.7 Sr–As (3.32 Å), 5.3 Sr–F (2.48 Å), 5.3 Zn–As (2.56 Å) and 5.3 Zn–Zn (2.90 Å) bonds per nm², for the two new faces together.", "The Zn–Zn pairs were taken for bonds by their distances alone. Here those atoms are at most weakly bonded to each other, so those pairs are better read as contacts.", "The slab is bare and stoichiometric. A learned potential (PET-OMat) chose its cut and starting positions, from which r²SCAN relaxed it, with its middle held. A reconstruction may have been missed."], "structure": {"origin_choice": 2, "cell": {"a": 4.099, "c": 9.124}, "sites": [["Sr", "2c", 0.25, 0.25, 0.3468], ["Zn", "2a", 0.75, 0.25, 0], ["As", "2c", 0.25, 0.25, 0.8318], ["F", "2b", 0.75, 0.25, 0.5]], "relaxed_in": "r²SCAN", "starting_structure": "a calculated one from the Materials Project", "slab": {"atoms": 40, "thickness_A": 20.5, "surface_cell": {"a": 4.1, "b": 9.12, "gamma": 90.0}}}, "values": {"surface_energy_J_per_m2": 0.76, "ionisation_energy_eV": 3.71, "electron_affinity_eV": 2.64, "ionisation_energy_hse06_eV": 3.91, "electron_affinity_hse06_eV": 2.4, "gap_at_face_eV": 1.07, "tensile_surface_stress_averaged_over_directions_N_per_m": 0.1, "outer_atoms_move_out_from_slab_middle_A": {"Sr": -0.2, "Zn": -0.28, "As": 0.11, "F": 0.05}}, "ground_state": {"method": "r²SCAN", "program": "dft", "energy_above_hull_meV_per_atom": 0, "magnetic_order": "none"}, "notes_on_the_results": {"notes": ["The remaining notes are on the crystal's structure and ground state.", "At its size, the gap in r²SCAN is typically 20 to 40% too narrow, by our tests, and can be under half the real one."]}, "run_times": {"this_property": ["The learned potential PET-OMat, first guess at the structure, which DFT may not use (8 atoms): 17 s on 4 vCPUs (AMD EPYC).", "The learned potential PET-OMat, screening and relaxations of candidate slabs, 3 runs (at most 128 atoms): from 44 s (1 face) to 2.6 min (12 faces) on 16 vCPUs, summing to 4.2 min.", "r²SCAN relaxation in a fixed cell, 2 runs (8 k-points, cell with vacuum, 5 steps): 50 s (32 atoms) and 72 s (24 atoms) on 4 vCPUs.", "r²SCAN relaxation in a fixed cell, 6 runs (8 k-points, cell with vacuum): from 16 s (24 atoms, 5 steps) to 43 s (48 atoms, 6 steps) on 16 vCPUs (AMD EPYC), summing to 3.0 min.", "r²SCAN single point, 11 runs: from 6 s (8 atoms, 80 k-points) to 47 s (32 atoms, 10 k-points, cell with vacuum) on 4 vCPUs, summing to 4.3 min.", "r²SCAN single point, 4 runs (cell with vacuum): from 16 s (40 atoms, 10 k-points) to 29 s (40 atoms, 15 k-points) on 16 vCPUs (AMD EPYC), summing to 96 s.", "r²SCAN single point with band energies, 4 runs (bands at 21 k-points, cell with vacuum): from 30 s (40 atoms, 15 k-points) to 58 s (40 atoms, 10 k-points) on 16 vCPUs (AMD EPYC), summing to 2.9 min.", "r²SCAN single point with band energies, 2 runs (8 atoms, bands at 1 k-point): 7 s (75 k-points) and 8 s (147 k-points) on 4 vCPUs (AMD EPYC).", "HSE06 single point (8 atoms, 147 k-points): 14 s on 16 vCPUs (AMD EPYC).", "HSE06 single point, 4 runs (cell with vacuum): from 3.5 min (32 atoms, 3 k-points) to 5.1 min (24 atoms, 6 k-points) on 16 vCPUs (AMD EPYC), summing to 17 min.", "Together these used 8.1 vCPU-hours.", "These runs were for 4 cuts of its faces together."]}}